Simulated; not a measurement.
{"formula": "BaAgSn2S6", "space_group": "C2/c", "property": "orbital make-up of the electronic states", "method": {"name": "r²SCAN+rVV10, with Löwdin's projections of the states", "program": "our DFT code", "known_error": "In our tests on 61 crystals, our DFT code and VASP agreed within 0.05 eV on a centre and 1 point on a share nine times in ten, but another choice of orbitals often changes a share by 10 to 60% of itself, and typically moves a centre by 0.1 eV, or by 0.3 for an early metal's d and 0.7 for a metal's p."}, "notes": ["Our DFT code projects the states on free atoms' orbitals, made orthogonal by Löwdin's method, and our own script averages over energy, so counts and shares are approximate.", "A shell's centre is the mean energy of the middle 80% of its filled states, over all its element's atoms, and its marks are the means around their 10% and 90% points. Its count includes its share of the bonds, so a formally empty shell has one too.", "Energies are from the Fermi level, and states are counted down to −12 eV, or −17 for Ba 5p, Sn 5s, Sn 5p and S 3p. A shell may have gaps between its marks, so its centre is a mean and needn't be a level. Weight in a distant band can pull a mark far out, and the centre too.", "Densities of states are of both spins, and are converged to about 5%, except beside narrow peaks and in dips. Those at the Fermi level are averaged over about 0.1 eV, so beside a steep edge they take in its tail.", "The rest of the states lies in shells that aren't named, such as most elements' outer s, or in no orbital, as between the atoms. Most metals' empty p shells aren't projected on, so their neighbours' counts and shares take in part of that weight.", "The empty d shell of Ba is projected on for the shares, and not for the counts.", "The d shell of Ba is wide enough to take in part of the neighbours' states, so its weight at the Fermi level can be too high.", "These states are calculated without spin–orbit coupling, which would split Ba 5p and Sn 5p."], "values": {"filled_shells": {"Ag 4d": {"electrons_per_atom": 9.6, "centre_eV": -4.04, "lower_mark_eV": -5.2, "upper_mark_eV": -2.1}, "Ba 5p": {"electrons_per_atom": 6.0, "centre_eV": -12.65, "lower_mark_eV": -13.4, "upper_mark_eV": -12.1}, "Sn 5s": {"electrons_per_atom": 1.2, "centre_eV": -8.58, "lower_mark_eV": -13.9, "upper_mark_eV": -5.2}, "Sn 5p": {"electrons_per_atom": 1.9, "centre_eV": null, "lower_mark_eV": null, "upper_mark_eV": -2.4}, "S 3p": {"electrons_per_atom": 4.8, "centre_eV": -2.61, "lower_mark_eV": -5.5, "upper_mark_eV": -1.0}}, "states_at_the_fermi_level_per_eV_per_atom": 0.32, "mean_states_per_eV_per_atom_in_ranges_from_the_fermi_level": {"−1.5 to 0 eV": 0.57, "−0.3 to 0 eV": 0.24, "0 to 0.3 eV": 0.32, "0 to 1.5 eV": 0.076}, "shares_at_the_fermi_level_percent": {"S 3p": 72, "Ag 4d": 20, "Sn 5p": 1, "Ba 5d": 1, "the rest": 5}, "states_at_the_fermi_level_per_eV_per_atom_of_its_element": {"Ag 4d": 0.63, "Ba 5d": 0.039, "Sn 5s": 0.008, "Sn 5p": 0.023, "S 3p": 0.39}}, "structure": {"cell": {"a": 14.149, "b": 11.69, "c": 6.777, "beta": 112.94}, "sites": [["Ag", "4e", 0, 0.1034, 0.25], ["Ba", "4e", 0, 0.6917, 0.25], ["Sn", "8f", 0.2329, 0.3944, 0.3892], ["S", "8f", 0.1016, 0.0803, 0.6296], ["S", "8f", 0.1285, 0.484, 0.5551], ["S", "8f", 0.161, 0.2137, 0.2271]], "relaxed_in": "r²SCAN+rVV10", "starting_structure": "a calculated one from the Alexandria database"}, "ground_state": {"method": "r²SCAN+rVV10", "program": "our DFT code", "energy_above_hull_meV_per_atom": 105, "magnetic_order": "none"}, "notes_on_the_results": {"notes": ["Part of Sn 5p lies far down, among the s bands, which pull its lower mark down to −13.1 eV, and can pull its centre too, which comes out at −6.32 eV, so neither is given as a value.", "Within 1.5 eV of the Fermi level the density of states, per eV and atom and averaged over about 0.1 eV, is highest (1.24) at −1.25 eV. It stays above half of that from −2.98 to −0.98 eV, which reaches beyond those 1.5 eV. Unaveraged, it is under 0.002, as in a gap or a very light band, from about +0.33 to +1.33 eV."]}, "run_times": {"this_property": ["Our DFT code, r²SCAN+rVV10 single point with density of states, 2 runs (20 atoms, 96 k-points, 704-point k-mesh for the density of states): 80 s to 1.7 min each on 16 vCPUs (AMD EPYC).", "Of these, the runs added for the analysis of the shells (methods run: r²SCAN+rVV10) used 21 vCPU-minutes.", "Of these, the runs added for the analysis of the Fermi level (methods run: r²SCAN+rVV10) used 27 vCPU-minutes.", "A calculation may also rest on runs that weren't added for it."]}}